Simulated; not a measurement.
{"formula": "SrCoP", "space_group": "P4/nmm", "property": "relaxed structure and formation energy", "method": {"name": "r²SCAN+rVV10", "program": "dft", "known_error": "On layered crystals in our tests, it missed measured formation enthalpies by 0.08 eV per atom and volumes by 1.9% on average. Its competing phases and elements may have used one too. Put on one zero, their energies agreed within 0.13 meV per atom in nine of ten, but about one magnetic run in fifty ended in another state."}, "notes": ["A learned potential took the relaxation's first steps, and DFT finished it. No distortion of lower symmetry was looked for, except any that an order of spins or orbitals brings, so the crystal may be unstable against one.", "The hull is built from a list of measured and predicted phases of these elements, in the same method. Most of those were relaxed by a learned potential and then loosely by DFT, which in a few left the potential's cell as it was.", "In our tests the cohesive energies of 22 transition metals missed by 0.4 eV per atom on average, and a compound carries its elements' errors in proportion.", "The states at the Fermi level are averaged over about 0.1 eV.", "r²SCAN puts the magnetic metals Cr, Fe and Co too low in energy beside many of their compounds, so one that has been made can seem unstable, most of all where that element is among its competing phases. In our tests, the formation energies of CoSb, Co₂P, Zr₂Co, HfCo₂, FeGe, FeSi and Cr₃Si lay about 0.1 to 0.2 eV per atom above measured ones, but those of Pt's alloys with Cr or Fe (CrPt₃, FePt, FePt₃ and Fe₃Pt) lay about as far below.", "r²SCAN+rVV10 can give a metal moments that are too large, or that the real one lacks, and can choose the wrong order."], "caution": "Some of these results are doubtful; see the notes after them.", "structure": {"origin_choice": 2, "cell": {"a": 3.812, "c": 8.933}, "sites": [["Sr", "2c", 0.25, 0.25, 0.2941], ["Co", "2a", 0.75, 0.25, 0], ["P", "2c", 0.25, 0.25, 0.8744]], "relaxed_in": "r²SCAN+rVV10", "before_relaxation": {"source": "a calculated one from the Alexandria database", "space_group": "P4/nmm", "origin_choice": 2, "cell": {"a": 3.819, "c": 9.02}, "sites": [["Sr", "2c", 0.25, 0.25, 0.2959], ["Co", "2a", 0.75, 0.25, 0], ["P", "2c", 0.25, 0.25, 0.8707]]}}, "values": {"formation_energy_eV_per_atom": -0.809, "energy_above_hull_meV_per_atom": 79, "cohesive_energy_eV_per_atom": 4.3, "band_gap_eV": 0.0, "states_at_fermi_level_per_eV_per_atom": 0.41, "unenhanced_sommerfeld_coefficient_mJ_per_K2_per_mol_of_atoms": 0.96, "density_g_per_cm3": 4.54, "volume_Å3_per_atom": 21.64, "magnetic_order": "ferromagnetic", "kind_of_order_is_decided_in_this_method": false, "net_moment_μB_per_formula_unit": 0.54, "dimensions_of_bonding": 2, "is_polar": false, "nearest_neighbours_Å": {"Co–P": 2.21, "Sr–P": 3.09}, "neighbours": {"Sr": "4 P at 3.09 Å [SrP₄, all to one side, with angles of 76 and 122°; 1 more P at 3.75 Å]", "Co": "4 P at 2.21 Å and 4 Co at 2.70 Å [CoP₄ tetrahedron, angles 105 to 119°]", "P": "4 Co at 2.21 Å and 4 Sr at 3.09 Å [PCo₄Sr₄ square antiprism]"}, "shortest_distances_of_other_pairs_Å": {"Sr–Co": 3.25, "Sr–Sr": 3.81}, "lowest_mixture_of_other_formulas": [{"formula": "Sr5P4", "space_group": "Cmce", "share_of_atoms": 0.5, "formation_energy_eV_per_atom": -1.302, "structure_is_by_analogy": true}, {"formula": "SrCo2P2", "space_group": "I4/mmm", "share_of_atoms": 0.278, "formation_energy_eV_per_atom": -0.854, "structure_is_from": "the Materials Project"}, {"formula": "Co", "share_of_atoms": 0.222}], "energy_above_that_mixture_meV_per_atom": 79}, "notes_on_the_results": {"notes": ["Through its 4 P, Sr shares edges with 4 Sr and 4 Co, and corners with 4 Sr (Sr–P–Sr 122°) and 8 Co. Through its 4 P, Co shares edges with 4 Sr and 4 Co, and corners with 8 Sr and 4 Co (Co–P–Co 119°).", "The strongest bonds, judged by their lengths, form layers, and the shortest contact between those is Sr–Sr at 4.56 Å.", "The formation energy is relative to fcc Sr (ferromagnetic in r²SCAN+rVV10, unlike the real metal; the moments lower that metal by about 8 meV per Sr atom), ferromagnetic fcc Co (lower in r²SCAN+rVV10 than its usual form) and black P (measured enthalpies usually start from red P or else from white P, which lies higher).", "An estimate puts this formula's other structure higher. It rests on a stored DFT result in the DFT code's r²SCAN, shifted by a fit to the scale of the DFT code's r²SCAN+rVV10. Only the shift depends on a structure that a learned potential relaxed. The nearest is in space group P2_13, and is estimated to lie about 50 meV per atom higher.", "The relaxed crystal is itself among the listed phases, one from Alexandria.", "The magnetic order is undecided, since the lowest states are too close to rank with confidence."]}, "run_times": {"relaxation_and_ground_state": ["The learned potential PET-OMat, first guess at the structure, which DFT may not use (6 atoms): 10 s on 4 vCPUs (AMD EPYC).", "r²SCAN+rVV10 single point, 6 runs (6 atoms): from 7 s (300 k-points, light settings) to 15 s (512 k-points, spin-polarised, light settings) on 4 vCPUs (AMD EPYC), summing to 69 s.", "r²SCAN+rVV10 single point, 9 runs (spin-polarised, light settings): from 7 s (12 atoms, 150 k-points) to 23 s (24 atoms, 128 k-points) on 16 vCPUs (AMD EPYC), summing to 2.1 min.", "r²SCAN+rVV10 relaxation, 6 runs (spin-polarised): from 13 s (6 atoms, 648 k-points, 4 steps) to 22 s (12 atoms, 400 k-points, 4 steps) on 16 vCPUs (AMD EPYC), summing to 99 s.", "r²SCAN+rVV10 single point (6 atoms, 300 k-points, spin-polarised, light settings): 42 s on 4 vCPUs (AMD EPYC).", "r²SCAN+rVV10 single point with band energies (6 atoms, 800 k-points, bands at 164 k-points, spin-polarised): 16 s on 16 vCPUs (AMD EPYC).", "Together these used 73 vCPU-minutes."]}}